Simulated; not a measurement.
{"formula": "Ba2Mn2PO3F7", "space_group": "P2_1/c", "property": "magnetic ground state among collinear orders", "method": {"name": "r²SCAN+U (U = 1.7 eV on Mn)", "program": "dft", "known_error": "On oxides and halides with a U in our tests, it told rightly whether a magnet has a net moment or is an antiferromagnet in 158 of 184, missed measured ordered moments by 0.3 μB on average, and gave an order to 10 of 11 that really have none. Its competing phases and elements may have used any of our builds. Put on one zero, their energies agreed within 0.13 meV per atom in nine of ten, but about one magnetic run in fifty ended in another state."}, "notes": ["The moments are spins alone, and a site's is that within a sphere whose radius is about 0.4 of its atom's shortest bond.", "A label such as Mn1 counts that element's sites, in the structure's order.", "In our tests on five chlorides and bromides, the gap in r²SCAN with a U was up to 1.5 eV too narrow. We have tested no fluoride, whose gap may be several eV too narrow."], "caution": "Some of these results are doubtful; see the notes after them.", "values": {"magnetic_order": "antiferromagnetic", "kind_of_order_is_decided_in_this_method": true, "net_moment_μB_per_formula_unit": 0.0, "site_moments_μB": {"Mn1": [4.19, -4.19], "Mn2": [4.19, -4.19], "F1": [0.03, -0.03], "F3": [0.03, -0.03], "F5": [0.03, -0.03], "F7": [0.03, -0.03]}, "list_of_orders": [{"order": "the ground state's order (spins opposed in all of the Mn1–Mn1 pairs at 3.41 Å, all of the Mn2–Mn2 pairs at 3.46 Å, all of the Mn1–Mn2 pairs at 3.82 Å and none of the Mn1–Mn1 pairs at 5.22 Å)", "energy_meV_per_magnetic_atom": -4.1}, {"order": "spins opposed in none of the Mn1–Mn1 pairs at 3.41 Å, all of the Mn2–Mn2 pairs at 3.46 Å, all of the Mn1–Mn2 pairs at 3.82 Å and none of the Mn1–Mn1 pairs at 5.22 Å", "energy_meV_per_magnetic_atom": -3.9}, {"order": "spins opposed in all of the Mn1–Mn1 pairs at 3.41 Å, none of the Mn2–Mn2 pairs at 3.46 Å, all of the Mn1–Mn2 pairs at 3.82 Å and none of the Mn1–Mn1 pairs at 5.22 Å", "energy_meV_per_magnetic_atom": -3.6}, {"order": "parallel spins", "energy_meV_per_magnetic_atom": 0}]}, "structure": {"cell": {"a": 12.29, "b": 7.579, "c": 9.83, "beta": 102.67}, "sites": [["Ba", "4e", 0.0872, 0.1132, 0.3443], ["Ba", "4e", 0.4107, 0.142, 0.1451], ["Mn", "4e", 0.1137, 0.635, 0.5214], ["Mn", "4e", 0.386, 0.6214, 0.0224], ["P", "4e", 0.2505, 0.6153, 0.2767], ["O", "4e", 0.1447, 0.6527, 0.1704], ["O", "4e", 0.2521, 0.6953, 0.4204], ["O", "4e", 0.3573, 0.6463, 0.2299], ["F", "4e", -0.0003, 0.1902, 0.596], ["F", "4e", 0.0273, 0.0602, 0.8822], ["F", "4e", 0.21, 0.038, 0.1592], ["F", "4e", 0.2476, 0.0917, 0.8057], ["F", "4e", 0.2897, 0.1041, 0.4928], ["F", "4e", 0.4773, 0.554, 0.8697], ["F", "4e", 0.5018, 0.1688, 0.9208]], "relaxed_in": "r²SCAN+U (U = 1.7 eV on Mn)", "starting_structure": "a calculated one from the Open Quantum Materials Database"}, "ground_state": {"method": "r²SCAN+U", "program": "dft", "energy_above_hull_meV_per_atom": 0}, "notes_on_the_results": {"notes": ["By their coarse meshes of k-points, the list's energies can be several meV off.", "Spins are opposed in all of the Mn1–Mn1 pairs at 3.41 Å and in all of the Mn2–Mn2 pairs at 3.46 Å. The spins form alternating (100) layers, 2.7 to 3.3 Å apart.", "This is the lowest state found from 52 collinear starts. The list's distances and energies, per Mn, are from rougher runs with fewer k-points, on the structure relaxed from parallel spins. With the full k-points, and relaxed only where that promised a gain, this state lies 4.1 meV per Mn below parallel spins. Relaxing this order promised next to no gain, so its structure is the one to which the parallel start relaxed. The list leaves out further states, from −3.4 up."]}}